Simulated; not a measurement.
{"formula": "CsC8", "space_group": "P6_222", "property": "orbital make-up of the electronic states", "method": {"name": "r²SCAN, with Löwdin's projections of the states", "program": "our DFT code", "known_error": "In our tests on 61 crystals, our DFT code and VASP agreed within 0.05 eV on a centre and 1 point on a share nine times in ten, but another choice of orbitals often changes a share by 10 to 60% of itself, and typically moves a centre by 0.1 eV, or by 0.3 for an early metal's d and 0.7 for a metal's p."}, "notes": ["Our DFT code projects the states on free atoms' orbitals, made orthogonal by Löwdin's method, and our own script averages over energy, so counts and shares are approximate.", "A shell's centre is the mean energy of the middle 80% of its filled states, over all its element's atoms, and its marks are the means around their 10% and 90% points. Its count includes its share of the bonds, so a formally empty shell has one too.", "Energies are from the Fermi level, and states are counted down to −17 eV. A shell may have gaps between its marks, so its centre is a mean and needn't be a level. Weight in a distant band can pull a mark far out, and the centre too.", "Densities of states are of both spins, and are converged to about 5%, except beside narrow peaks and in dips. Those at the Fermi level are averaged over about 0.1 eV, so beside a steep edge they take in its tail.", "The empty d shell of Cs isn't projected on, though those of Ca, Sr and Ba are. So the other atoms' figures take in part of that weight, and can read up to about a fifth higher than they would beside one of those three.", "The rest of the states lies in shells that aren't named, such as most elements' outer s, or in no orbital, as between the atoms. Most metals' empty p shells aren't projected on, so their neighbours' counts and shares take in part of that weight.", "These states are calculated without spin–orbit coupling, which would split Cs 5p."], "structure": {"cell": {"a": 4.949, "c": 17.988}, "sites": [["Cs", "3c", 0.5, 0, 0], ["C", "6j", 0.1667, 0.3334, 0.5], ["C", "6j", 0.3333, 0.6666, 0.5], ["C", "12k", 0.1666, 0.3334, 0.8348]], "relaxed_in": "r²SCAN", "starting_structure": "a calculated one from the Materials Cloud three-dimensional crystals database, as copied in the data set Massive Atomic Diversity"}, "values": {"filled_shells": {"Cs 5p": {"electrons_per_atom": 6.0, "centre_eV": -11.01, "lower_mark_eV": -11.2, "upper_mark_eV": -10.2}, "C 2p": {"electrons_per_atom": 2.9, "centre_eV": -7.92, "lower_mark_eV": -13.5, "upper_mark_eV": -3.6}}, "states_at_the_fermi_level_per_eV_per_atom": 0.18, "mean_states_per_eV_per_atom_in_ranges_from_the_fermi_level": {"−1.5 to 0 eV": 0.074, "−0.3 to 0 eV": 0.19, "0 to 0.3 eV": 0.2, "0 to 1.5 eV": 0.22}, "shares_at_the_fermi_level_percent": {"C 2p": 78, "the rest": 22}, "states_at_the_fermi_level_per_eV_per_atom_of_its_element": {"C 2p": 0.16}}, "ground_state": {"method": "r²SCAN", "program": "our DFT code", "energy_above_hull_meV_per_atom": 0, "magnetic_order": "none"}, "notes_on_the_results": {"notes": ["Within 1.5 eV of the Fermi level the density of states, per eV and atom and averaged over about 0.1 eV, is highest (0.34) at +1.45 eV. Within 1.5 eV of the Fermi level it is lowest (0.002) at the lower end of that range."]}, "run_times": {"this_property": ["Our DFT code, r²SCAN single point with density of states (27 atoms, 192 k-points, 900-point k-mesh for the density of states): 43 s on 16 vCPUs (AMD EPYC)."]}}